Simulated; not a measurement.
{"formula": "BaCaFeSe3", "space_group": "Cmcm", "property": "effective masses", "method": {"name": "r²SCAN+rVV10 without spin–orbit coupling or phonons, as the bare bands' conductivity masses, averaged over each edge's carriers at 300 K", "program": "The DFT code and BoltzTraP2 26.3.1"}, "notes": ["A carrier's mass is the harmonic mean over directions.", "The distance to the next band is the least at one k-point, among the states within 0.1 eV of the edge.", "The moments are held in their order, which a real crystal may have lost at 300 K. Another order, even of nearly the same energy, can halve or double a heavy mass.", "Coordinates of k are in the reciprocal axes of the conventional cell.", "The remaining notes are on the crystal's structure and ground state.", "r²SCAN's large moments can open a gap in a chalcogenide or pnictide of Fe, Co or Ni that is really a metal, as FeSe is, though a real gap may also be over twice as wide.", "r²SCAN+rVV10 can choose the wrong magnetic order, or give one to a crystal that really has none."], "caution": "Some of these results are doubtful; see the notes after them.", "structure": {"cell": {"a": 4.272, "b": 13.81, "c": 10.954}, "sites": [["Ba", "4c", 0, 0.2597, 0.25], ["Ca", "4a", 0, 0, 0], ["Fe", "4c", 0, 0.5378, 0.25], ["Se", "4c", 0, 0.9368, 0.25], ["Se", "8f", 0, 0.3622, 0.5688]], "relaxed_in": "r²SCAN+rVV10", "starting_structure": "a calculated one from the Open Quantum Materials Database"}, "values": {"electron_mass_mₑ": 6.7, "electron_masses_by_direction_mₑ": {"along b": 4.0, "along a": 6.8, "along c": 20}, "electron_density_of_states_mass_mₑ": 10, "effective_density_of_conduction_states_at_300_K_per_cm3": 8.3e+20, "conduction_bottom_at": "zone-boundary point k = (0, 1, 0)", "distance_to_the_next_conduction_band_of_its_spin_eV": 0.0, "hole_mass_mₑ": 3.9, "hole_masses_by_direction_mₑ": {"along b": 2.0, "along a": 4.9, "along c": 14}, "hole_density_of_states_mass_mₑ": 4.3, "effective_density_of_valence_states_at_300_K_per_cm3": 2.2e+20, "valence_top_at": "zone-boundary point k = (0, 1, 0.5)", "distance_to_the_next_valence_band_of_its_spin_eV": 0.86}, "ground_state": {"method": "r²SCAN+rVV10", "program": "dft", "energy_above_hull_meV_per_atom": 54, "magnetic_order": "antiferromagnetic"}, "notes_on_the_results": {"notes": ["The gap of these bands, 0.78 eV, is well under HSE06's, 2.43, but HSE06 can overstate the gaps of such compounds, so either may be the nearer."], "on_the_method": {"known_error": "We have no test on magnets or on bands as narrow as its electrons' and holes', whose masses depend strongly on the functional, and whose real carriers often hop as small polarons."}}, "run_times": {"this_property": ["r²SCAN+rVV10 single point with band energies, 5 runs (12 atoms, 144 k-points, spin-polarised): from 28 s (bands at 42 k-points) to 89 s (bands at 254 k-points) on 16 vCPUs (AMD EPYC), summing to 5.8 min.", "BoltzTraP2, band interpolation and Boltzmann transport (12 atoms, 8 bands, 488 irreducible k-points): 5 s on 4 vCPUs (AMD EPYC).", "Together these used 94 vCPU-minutes."]}}